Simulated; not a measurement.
{"formula": "LaIr3B2", "space_group": "P6/mmm", "property": "phonon-limited electrical resistivity", "method": {"name": "Harmonic phonons and their coupling to the electrons by linear response in PBEsol, with spin–orbit coupling, and then the Boltzmann equation, whose result our own script scales to the converged plasma energy", "program": "dft", "known_error": "In our tests on 16 heavy metals it gave 0.6 to 1.3 times the measured resistivities, and typically 0.85 times."}, "notes": ["The mesh of phonons stands for a supercell 11 Å wide. The electrons' smearing of 0.4 eV, with which the phonons were calculated, can hide a weak charge-density wave. For the sums over the Fermi surface, the phonons and their coupling were interpolated onto a much denser mesh.", "The resistivity that is given without an axis is the inverse of the conductivity's mean over directions, the mean free path is a mean too, and the plasma energy a root mean square.", "In our tests on 19 superconductors, which were without spin–orbit coupling, λ in PBEsol missed the value inferred from experiment by a factor of 1.4 on average.", "It's in PBEsol since we don't run r²SCAN's linear response with spin–orbit coupling."], "caution": "Some of these results are doubtful; see the notes after them.", "structure": {"cell": {"a": 5.567, "c": 3.104}, "sites": [["La", "1a", 0, 0, 0], ["Ir", "3g", 0.5, 0, 0.5], ["B", "2c", "1/3", "2/3", 0]], "relaxed_in": "r²SCAN", "starting_structure": "a measured one from the Crystallography Open Database"}, "values": {"resistivity_300K_microohm_cm": 48, "resistivity_by_axis_300K_microohm_cm": {"a": 76, "c": 27}, "resistivity_rise_300K_percent_per_K": 0.36, "resistivity_77K_microohm_cm": 9.4, "resistivity_of_8nm_wire_along_best_of_three_axes_300K_microohm_cm": 34, "current_weighted_mean_free_path_300K_nm": 4.0, "drude_lifetime_300K_fs": 6.5, "electronic_thermal_conductivity_by_wiedemann_franz_300K_W_per_m_K": 15, "plasma_energy_eV": 4.0, "plasma_energy_by_axis_eV": {"a": 3.2, "c": 5.2}, "root_mean_square_fermi_speed_1e6_m_per_s": 0.47, "states_of_both_spins_at_fermi_level_per_eV_per_atom": 0.37, "electron_phonon_coupling_lambda": 0.69, "transport_electron_phonon_coupling": 0.78, "phonon_energy_below_which_half_of_the_transport_coupling_lies_meV": 8.7, "phonon_energy_below_which_half_of_the_resistivity_at_77K_lies_meV": 7.8}, "ground_state": {"method": "r²SCAN", "program": "dft", "energy_above_hull_meV_per_atom": 41, "magnetic_order": "none"}, "notes_on_the_results": {"notes": ["The values aren't for the structure given, but for the one to which it relaxes again in PBEsol without spin–orbit coupling, where its volume is 1.7% smaller.", "In μΩ cm, the resistivity is 1207 times the transport coupling, λ_tr, over the square of the plasma energy in eV, times 0.95 for how fully 300 K excites the phonons, and times 0.84 for the rest: the current favours the states that scatter least, and the bands change within kT of the Fermi level. The rise with temperature and the value at 77 K are by Ziman's formula, which at 77 K lay 10 to 80% above the full Boltzmann equation in our tests.", "The wire is a square one along c, the best of three directions at right angles, whose walls scatter every electron diffusely. Wires in other directions may differ: in our two tests on cubic metals, they gave up to 7% more in NiAl, and about twice as much in ReO₃.", "The mean free path isn't scaled to the converged plasma energy, and its convergence with the mesh for the Fermi surface wasn't checked. With an eighth of the points on the mesh for the Fermi surface, the resistivity comes out 3% higher, and changes by up to 3% along single directions, and the wire's differs by 3%. The full mesh's density of states is within 3% of the converged one. The phonons' own mesh wasn't refined."]}, "run_times": {"this_property": ["PBEsol single point, 2 runs (6 atoms): 5 s (128 k-points) and 7 s (1,296 k-points) on 4 vCPUs (Intel Xeon).", "PBEsol relaxation (6 atoms, 588 k-points, 6 steps): 15 s on 4 vCPUs (Intel Xeon).", "PBEsol+SOC DFPT electron–phonon coupling with its ground state, Boltzmann resistivity and Eliashberg equations (6 atoms, 432 k-points, 16-point q-mesh, 8,192-point fine k- and q-mesh): 14 min on 60 vCPUs (Intel Xeon).", "Together these used 14 vCPU-hours."]}}